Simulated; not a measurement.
{"formula": "LuNi2Sn", "space_group": "Fm-3m", "property": "surface energy and work function", "of": {"face": "(1 1 1)", "terminations": ["Lu, with Ni at 0.92 Å beneath it as cut", "Ni, with Sn at 0.92 Å beneath it as cut"]}, "method": {"name": "r²SCAN on a slab", "program": "dft", "known_error": "In our r²SCAN tests, work functions were 0.2 eV too low on average and up to 0.7 (37 faces of 16 crystals), and five elements' mean surface energies within 21% of measurement; compounds' are untested."}, "notes": ["The slab has no spin, so any moment that Ni would take up at the face is left out.", "The surface stress is rough: in our test on one face of a metal, it went from 0.8 to 1.9 N/m with the mesh and the thickness.", "The cut breaks 23.0 Lu–Ni (2.75 Å), 17.2 Lu–Sn (3.17 Å), 17.2 Ni–Ni (3.17 Å) and 11.5 Ni–Sn (2.75 Å) bonds per nm², for the two new faces together.", "The slab's two sides differ, so its energy and stress are their means, and any pair of numbers is in the order of the terminations.", "The slab is bare and stoichiometric. A learned potential (PET-OMat) chose its cut and starting positions, from which r²SCAN relaxed it, with its middle held. A reconstruction may have been missed, and no other thickness was tried.", "The values leave out spin–orbit coupling.", "The remaining notes are on the crystal's structure and ground state.", "A real form can lie above another if it is made at high pressure or temperature. DFT can also misrank two forms, as r²SCAN puts rutile above anatase, and hcp Co above bcc."], "caution": "The crystal's structure or ground state is in some doubt; see the notes after the results.", "values": {"mean_surface_energy_J_per_m2": 1.5, "work_function_eV": [2.74, 4.51], "mean_tensile_surface_stress_averaged_over_directions_N_per_m": 4.1, "outer_atoms_move_out_from_slab_middle_A": [{"Lu": 0.05}, {"Ni": -0.23}]}, "structure": {"cell": {"a": 6.342}, "sites": [["Lu", "4a", 0, 0, 0], ["Ni", "8c", 0.25, 0.25, 0.25], ["Sn", "4b", 0.5, 0.5, 0.5]], "relaxed_in": "r²SCAN", "starting_structure": "a measured one from the Crystallography Open Database", "slab": {"atoms": 16, "thickness_A": 14.6, "surface_cell": {"a": 4.48, "b": 4.48, "gamma": 120.0}}}, "ground_state": {"method": "r²SCAN", "program": "dft", "energy_above_hull_meV_per_atom": 40, "magnetic_order": "none"}, "notes_on_the_results": {"notes": ["Another cut of this face gives 1.6 J/m².", "The remaining notes are on the crystal's structure and ground state.", "The crystal lies 40 meV per atom above another structure of this formula, one from OQMD in space group P6_3/mmc."]}, "run_times": {"this_property": ["The learned potential PET-OMat, first guess at the structure, which DFT may not use (4 atoms): 11 s on 4 vCPUs (AMD EPYC).", "The learned potential PET-OMat, screening and relaxations of candidate slabs, 3 runs (at most 112 atoms): from 33 s (1 face) to 1.8 min (8 faces) on 16 vCPUs, summing to 3.0 min.", "r²SCAN relaxation in a fixed cell, 5 runs (cell with vacuum): from 15 s (16 atoms, 81 k-points, 5 steps) to 77 s (40 atoms, 45 k-points, 5 steps) on 16 vCPUs (AMD EPYC), summing to 3.3 min.", "r²SCAN single point, 7 runs: from 18 s (16 atoms, 169 k-points, cell with vacuum) to 89 s (40 atoms, 91 k-points, cell with vacuum) on 16 vCPUs, summing to 5.0 min.", "r²SCAN single point, 3 runs (4 atoms): from 51 s (3,042 k-points) to 58 s (3,393 k-points) on 4 vCPUs, summing to 2.8 min.", "Together these used 3.2 vCPU-hours.", "These runs were for 5 cuts of its faces together."]}}